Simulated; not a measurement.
{"formula": "YHf2Co2", "space_group": "I4/mmm", "property": "magnetic ground state among collinear orders", "method": {"name": "r²SCAN", "program": "dft", "known_error": "On metals of V to Ni other than oxides and halides in our tests, it told rightly whether a magnet has a net moment or is an antiferromagnet in 82 of 96, made strong magnets' net moments 14% too large on average, and gave moments to 13 of 22 that have no magnetic order. Its competing phases and elements may have used any of our builds. Put on one zero, their energies agreed within 0.13 meV per atom in nine of ten, but about one magnetic run in fifty ended in another state."}, "notes": ["The values leave out spin–orbit coupling.", "r²SCAN puts the magnetic metals Cr, Fe and Co too low in energy beside many of their compounds, so one that has been made can seem unstable, most of all where that element is among its competing phases."], "values": {"magnetic_order": "none", "kind_of_order_is_decided_in_this_method": true, "net_moment_μB_per_formula_unit": 0.0}, "structure": {"cell": {"a": 4.348, "c": 10.062}, "sites": [["Y", "2a", 0, 0, 0], ["Hf", "4d", 0, 0.5, 0.25], ["Co", "4e", 0, 0, 0.3909]], "relaxed_in": "r²SCAN", "starting_structure": "a calculated one from the Open Quantum Materials Database"}, "ground_state": {"method": "r²SCAN", "program": "dft", "energy_above_hull_meV_per_atom": 192}, "notes_on_the_results": {"notes": ["No lower state came from starting with parallel or opposed spins."]}}